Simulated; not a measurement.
{"material": "amorphous C₇₄Si₂₁O₅ at 2.831 g/cm³", "family": "covalent amorphous films", "design": {"base": "C", "second": "O", "second_percent": 5, "third": "Si", "third_percent": 21, "fourth": null, "fourth_percent": 0, "packing": 97}, "nominal_atomic_percent": {"C": 74.0, "O": 5.0, "Si": 21.0}, "method": "One cell of this glass, which learned potentials quenched from the melt and DFT then relaxed. One cell's values scatter about the glass's. Springs hindered gas molecules from forming while it was hot, and O from bonding to C or H. The density is an input. So fast a quench leaves far more dangling bonds than a real film has, and the composition may really crystallise or unmix. VASP then calculated the cells in r²SCAN+rVV10 at one k-point, without spin. A cell counts as relaxed if no force is over 0.15 eV/Å. A learned potential proposes how the ions follow a strain or a field, and directions in which it slides are pinned. That can leave one cell's modulus a fifth too high. The moduli are Voigt's averages, an upper bound. Neighbours are counted within 0.4 Å of the sum of their covalent radii but not across four-membered rings, and their means are over the atoms other than hydrogen. The mean bond length averages each kind of bond's median, and leaves out bonds to hydrogen. The formation energy is from the elements' crystals and molecules, whose runs had their own cutoff and k-meshes, with no correction. The electrons' responses are plain r²SCAN's. The spectrum is of independent electrons on a finer mesh, with the empty bands raised by HSE06's shift. The index is at 633 nm, from ε∞ in a finite field, with that spectrum's dispersion. A defect's absorption can pull a cell's index below √ε∞.", "check_against_measurements": {"summary": "Against measurements on deposited films, at their measured densities, this method's mean error, and its root-mean-square error in a change, were: Young's modulus 15% high and 31% (9 cases, and 4 with no value); index 31% high and 76% (10 cases, and 7 with no value); dielectric constant κ 4% low and 23% (13 cases, and 1 with no value). Over amorphous materials of all sorts, they were 1% high and 2% for 50 bond lengths, and 1% high and 13% for 53 coordination numbers. The index did no better than predicting no change. No formation energy or thermal conductivity was compared.", "properties": {"Young's modulus": {"bar": "missed, with an error in a change of 31%, against a bar of 22% and 143% for predicting no change", "least_change_taken_as_resolved": "37%"}, "dielectric constant κ": {"bar": "missed, with an error in a change of 23%, against a bar of 15% and 40% for predicting no change", "least_change_taken_as_resolved": "27%"}, "mean bond length": {"bar": "missed, with an error in a change of 2.7% among films, against a bar of 2% and 22% for predicting no change", "least_change_taken_as_resolved": "4%"}, "mean coordination number": {"bar": "missed, with an error in a change of 13% (15% among films), against a bar of 10% and 69% for predicting no change", "least_change_taken_as_resolved": "17%"}}, "failed": {"refractive index": "an error in a change of 76%, against a bar of 3.5% and 18% for predicting no change"}}, "atoms_in_the_cell": {"C": 74, "O": 5, "Si": 21}, "density_g_per_cm3": 2.831, "youngs_modulus_gpa": 298.434, "mean_coordination": 3.48, "mean_bond_length_angstrom": 1.649, "formation_energy_ev_per_atom": 0.33, "pressure_gpa": 12.336, "bulk_modulus_gpa": 219.218, "shear_modulus_gpa": 117.207, "failures": [], "structure_from_the_learned_potential": {"cubic_cell_side_angstrom": 9.705, "positions_angstrom": {"C": [[5.886, 6.543, 0.484], [3.537, 8.471, 0.07], [8.278, 8.497, 5.16], [2.82, 7.284, 9.645], [0.928, 6.726, 2.446], [4.752, 5.696, 0.396], [7.65, 0.777, 8.747], [2.481, 5.156, 1.066], [0.615, 1.055, 3.069], [4.848, 0.395, 0.982], [1.388, 9.478, 4.796], [8.978, 5.226, 8.236], [7.427, 2.252, 5.145], [2.763, 1.527, 1.713], [0.933, 8.078, 1.87], [1.517, 0.031, 9.126], [0.401, 0.801, 4.387], [0.214, 0.315, 0.148], [3.99, 0.73, 7.075], [9.479, 1.71, 2.202], [8.87, 0.205, 8.741], [0.696, 6.622, 3.827], [2.541, 2.864, 1.897], [5.317, 0.928, 7.353], [8.531, 2.536, 2.819], [6.007, 1.093, 1.417], [8.368, 6.778, 0.235], [9.459, 6.264, 9.194], [1.508, 5.51, 2.025], [3.154, 1.79, 7.79], [7.514, 4.964, 8.6], [3.592, 1.06, 0.53], [6.952, 0.185, 1.988], [7.447, 1.9, 3.65], [4.801, 8.737, 0.715], [7.184, 5.972, 0.136], [2.105, 3.368, 3.158], [8.638, 3.893, 0.929], [7.488, 7.864, 2.91], [7.203, 6.58, 3.416], [3.77, 3.546, 9.58], [7.443, 4.523, 0.315], [0.461, 2.323, 6.86], [1.875, 8.886, 2.366], [3.909, 2.102, 9.104], [2.883, 3.828, 0.981], [9.669, 1.69, 0.831], [8.37, 3.781, 2.294], [0.674, 7.164, 6.617], [9.698, 8.634, 0.867], [3.453, 0.015, 6.001], [1.294, 4.899, 5.638], [7.819, 8.912, 3.825], [8.253, 9.436, 6.379], [9.305, 2.881, 0.177], [2.821, 9.643, 9.662], [5.886, 7.873, 0.91], [7.108, 8.457, 1.577], [5.024, 3.179, 7.247], [5.274, 2.073, 8.338], [0.274, 8.018, 7.65], [1.122, 5.349, 4.272], [3.345, 6.087, 0.401], [2.373, 9.281, 3.631], [2.611, 2.72, 4.268], [2.09, 0.076, 6.024], [1.484, 4.618, 3.15], [4.991, 4.313, 0.23], [9.101, 9.06, 7.583], [7.444, 0.446, 3.242], [6.245, 3.695, 0.581], [3.399, 3.11, 7.055], [8.382, 7.997, 0.879], [1.929, 0.608, 2.509]], "O": [[3.453, 7.18, 6.412], [5.82, 6.979, 5.445], [5.096, 5.725, 7.539], [4.973, 8.345, 3.602], [5.996, 8.112, 7.658]], "Si": [[1.967, 3.206, 5.85], [5.665, 2.134, 5.81], [4.303, 2.085, 3.957], [7.612, 4.104, 5.463], [6.614, 1.988, 9.577], [5.001, 7.135, 6.854], [5.979, 2.753, 2.505], [6.21, 4.561, 7.318], [7.528, 6.792, 5.254], [6.739, 9.573, 7.456], [0.3, 3.543, 8.302], [1.53, 0.962, 7.543], [4.064, 9.512, 4.226], [0.357, 7.918, 4.998], [8.945, 1.406, 5.76], [2.199, 6.14, 6.763], [5.088, 6.681, 3.73], [1.042, 7.655, 9.255], [2.609, 4.356, 8.264], [7.184, 4.787, 3.289], [9.287, 5.513, 6.375]]}}, "structure_relaxed_by_dft": {"cubic_cell_side_angstrom": 9.705, "positions_angstrom": {"C": [[5.887, 6.519, 0.521], [3.564, 8.453, 0.048], [8.244, 8.484, 5.201], [2.838, 7.271, 9.611], [0.887, 6.721, 2.437], [4.753, 5.675, 0.404], [7.659, 0.834, 8.732], [2.421, 5.148, 1.039], [0.593, 1.008, 3.045], [4.848, 0.369, 1.013], [1.374, 9.458, 4.796], [9.006, 5.204, 8.275], [7.43, 2.268, 5.127], [2.759, 1.512, 1.708], [0.902, 8.082, 1.895], [1.548, 9.685, 9.087], [0.371, 0.778, 4.371], [0.239, 0.304, 0.133], [3.973, 0.763, 7.07], [9.459, 1.674, 2.162], [8.854, 0.189, 8.744], [0.668, 6.615, 3.813], [2.52, 2.855, 1.879], [5.294, 0.992, 7.344], [8.534, 2.522, 2.793], [6.034, 1.073, 1.395], [8.368, 6.787, 0.217], [9.479, 6.267, 9.173], [1.437, 5.488, 1.993], [3.146, 1.821, 7.81], [7.538, 4.943, 8.635], [3.608, 1.045, 0.527], [6.963, 0.16, 2.001], [7.481, 1.888, 3.639], [4.798, 8.712, 0.762], [7.2, 5.952, 0.155], [2.086, 3.365, 3.142], [8.701, 3.892, 0.939], [7.481, 7.846, 2.956], [7.201, 6.563, 3.465], [3.768, 3.542, 9.593], [7.477, 4.501, 0.348], [0.47, 2.34, 6.836], [1.857, 8.858, 2.393], [3.911, 2.109, 9.119], [2.838, 3.821, 0.967], [9.7, 1.673, 0.797], [8.46, 3.81, 2.325], [0.636, 7.122, 6.603], [0.007, 8.63, 0.857], [3.444, 0.043, 5.989], [1.349, 4.889, 5.608], [7.795, 8.893, 3.86], [8.226, 9.45, 6.369], [9.343, 2.875, 0.154], [2.856, 9.637, 9.637], [5.885, 7.843, 0.962], [7.122, 8.421, 1.603], [5.038, 3.211, 7.24], [5.27, 2.115, 8.339], [0.211, 8.002, 7.616], [1.084, 5.323, 4.247], [3.323, 6.06, 0.347], [2.368, 9.257, 3.652], [2.651, 2.748, 4.238], [2.079, 0.098, 6.007], [1.389, 4.58, 3.115], [4.995, 4.304, 0.248], [9.066, 9.058, 7.572], [7.433, 0.432, 3.257], [6.255, 3.687, 0.635], [3.443, 3.119, 7.046], [8.388, 8.0, 0.842], [1.914, 0.588, 2.507]], "O": [[3.414, 7.232, 6.505], [5.752, 7.053, 5.471], [5.141, 5.767, 7.555], [4.975, 8.35, 3.612], [5.949, 8.192, 7.694]], "Si": [[2.017, 3.202, 5.839], [5.685, 2.188, 5.77], [4.324, 2.076, 3.934], [7.67, 4.12, 5.484], [6.604, 2.011, 9.57], [4.973, 7.186, 6.902], [6.015, 2.769, 2.496], [6.25, 4.597, 7.324], [7.473, 6.768, 5.318], [6.725, 9.628, 7.446], [0.337, 3.549, 8.293], [1.532, 0.977, 7.534], [4.061, 9.524, 4.217], [0.328, 7.895, 4.995], [8.942, 1.418, 5.758], [2.186, 6.124, 6.735], [5.068, 6.7, 3.775], [1.048, 7.711, 9.193], [2.653, 4.386, 8.244], [7.268, 4.786, 3.313], [9.337, 5.491, 6.387]]}}, "run_times": ["melt and quenches on learned NEPs in LAMMPS, and an anneal on PET-MAD-S 1.6, 6 runs (100 atoms): 5,159 to 7,336 s each on 4 vCPUs (AMD EPYC).", "r²SCAN+rVV10 relaxation in VASP, 3 runs (100 atoms): 401 to 979 s each on 16 vCPUs (AMD EPYC).", "r²SCAN response to a field in VASP (100 atoms): 2,137 s on 16 vCPUs (AMD EPYC).", "a step, with no result: 505 s on 16 vCPUs (AMD EPYC).", "r²SCAN+rVV10 elastic constants in VASP, 3 runs (100 atoms): 471 to 867 s each on 16 vCPUs (AMD EPYC, Intel Xeon).", "HSE06 levels in VASP (100 atoms): 62 s on 16 vCPUs (AMD EPYC).", "r²SCAN optical spectrum in VASP (100 atoms): 181 s on 16 vCPUs (AMD EPYC)."]}